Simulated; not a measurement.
{"formula": "Ca4BiPO", "space_group": "I4mm", "property": "spin–orbit splittings at the band edges", "method": {"name": "r²SCAN with spin–orbit coupling", "program": "dft", "known_error": "In our tests on 11 semiconductors with no atom heavier than tellurium, r²SCAN's split-off energies were typically 5% under the measured ones (in Carrier and Wei, arXiv:cond-mat/0403409), while its gaps are usually too narrow, and its spin splittings have had only one test against measurement (Sakano et al., arXiv:1205.3005)."}, "notes": ["The bands, and so the gap, were made self-consistent with spin–orbit coupling, with no atom moved.", "Coordinates of k are in the reciprocal axes of the conventional cell.", "The remaining notes are on the crystal's structure and ground state.", "Without spin–orbit coupling, the gap in r²SCAN of a compound of Pb, Bi or Po can be far wider than the real one, as it is in PbTe and Bi₂Te₃.", "With spin–orbit coupling a gap in r²SCAN is usually too narrow, so it needn't be nearer the real one than the gap without."], "values": {"r²SCAN_gap_without_the_coupling_eV": 1.44, "r²SCAN_gap_with_the_coupling_eV": 1.02, "valence_top_at": "Γ", "conduction_bottom_at": "zone-boundary point k = (0, 0, 1)", "valence_spin_splitting_meV": 0, "valence_spin_splitting_coefficient_α_eV_Å": "under 0.05", "conduction_spin_splitting_meV": 0, "conduction_spin_splitting_coefficient_α_eV_Å": "under 0.05"}, "structure": {"cell": {"a": 4.585, "c": 16.238}, "sites": [["Ca", "2a", 0, 0, 0], ["Ca", "2a", 0, 0, 0.3528], ["Ca", "4b", 0, 0.5, 0.1549], ["Bi", "2a", 0, 0, 0.8031], ["P", "2a", 0, 0, 0.5308], ["O", "2a", 0, 0, 0.1409]], "relaxed_in": "r²SCAN", "starting_structure": "a calculated one from the Open Quantum Materials Database"}, "ground_state": {"method": "r²SCAN", "program": "dft", "energy_above_hull_meV_per_atom": 7, "magnetic_order": "none"}, "notes_on_the_results": {"notes": ["Without the coupling, neither edge is a threefold level that lies clear of the other bands, so no split-off energy is given.", "Spins at the valence edge: the band's two branches lie within 1 meV of each other. Near Γ they have no splitting that is linear in k, or one with a coefficient under 0.05 eV Å. The fit gives about 0.005, which is too small to be resolved here.", "Spins at the conduction edge: the band's two branches lie within 1 meV of each other. Near the zone-boundary point k = (0, 0, 1) they have no splitting that is linear in k, or one with a coefficient under 0.05 eV Å. The fit gives about 0.014, which is too small to be resolved here."]}, "run_times": {"this_property": ["r²SCAN+SOC single point with band energies (7 atoms, 75 k-points, with a search for the band edges over many further k-points): 14 s on 16 vCPUs (AMD EPYC)."]}}